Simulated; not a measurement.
{"formula": "Ca3Mg2Au4", "space_group": "C2/m", "property": "optical response and colour of a metal", "method": {"name": "r²SCAN", "program": "dft", "known_error": "In our tests on 21 metals, its reflectance near 633 nm missed the measured one by 4 percentage points in the median, but by 19 to 28 in copper, TiN and AuAl₂, and in an earlier test by 38 in VN."}, "notes": ["The spectrum is that of independent particles, without local fields or spin–orbit coupling. The free electrons' damping isn't calculated, but taken as 0.1 eV. The transitions between bands are smeared by 0.1 eV, and their lifetimes, which would smooth peaks and dips, are left out.", "A reflectance is a flat surface's at normal incidence, and the colour is that of its mirror reflection in daylight. They and ε are means over polarisations. The film is free-standing and has that mean ε, and the sunlight is AM1.5G. The sphere is far smaller than the wavelength, and a value for a range is a mean over photon energy.", "r²SCAN puts the filled d bands of Au too high, so any transitions from them begin too low, in a true metal by some tenths of an eV.", "The lowest plasmon is taken as the first energy at which ε₁ rises through zero with an ε₂ under 2, or under 5 if that zero is sharp. The strongest peak of energy loss can lie far higher. Over 8 eV ε₁ often grazes zero, so the plasmon can be many eV wide, and another zero could have counted. Its energy hasn't been tested against measurement."], "structure": {"cell": {"a": 12.11, "b": 4.328, "c": 9.073, "beta": 116.45}, "sites": [["Ca", "2a", 0, 0, 0], ["Ca", "4i", 0.3725, 0, 0.2952], ["Mg", "4i", 0.3236, 0, 0.6534], ["Au", "4i", 0.0777, 0, 0.4192], ["Au", "4i", 0.2897, 0, 0.9289]], "relaxed_in": "r²SCAN", "starting_structure": "a calculated one from the Alexandria database"}, "values": {"unscreened_plasma_energy_of_free_electrons_eV": 4.28, "least_unscreened_plasma_energy_over_polarisations_eV": 3.68, "polarisation_of_plasmon_and_onset": "in the direction in which the crystal conducts best", "lowest_plasmon_eV": 8.44, "interband_onset_eV": null, "reflectance_percent": {"450 nm": 58, "550 nm": 70, "633 nm": 68, "650 nm": 69}, "permittivity_at_633_nm": {"ε1": -11, "ε2": 12}, "interband_ε2": {"0.5 eV": 83, "0.75 eV": 47, "1 eV": 29, "1.25 eV": 22, "1.5 eV": 18, "2 eV": 11, "3 eV": 5.0, "5 eV": 4.5}, "plasmonic_quality_−ε1/ε2_at_633_nm": 0.94, "colour_CIELAB": {"L*": 86, "a*": -4, "b*": 8, "C*": 10}, "sunlight_absorbed_by_an_opaque_piece_percent": 31, "daylight_through_a_10_nm_film_percent": 38, "width_of_hyperbolic_range_eV": 0.0, "absorption_of_a_small_sphere_in_water_um2_per_um3": {"400 to 700 nm": 33, "700 to 1350 nm": 5.2}, "mean_interband_ε2_from_800_to_2500_nm": 35}, "ground_state": {"method": "r²SCAN", "program": "dft", "energy_above_hull_meV_per_atom": 35, "magnetic_order": "none"}, "notes_on_the_results": {"notes": ["The free electrons' plasma energy is 4.28 eV (4.9 along b, 4.1 at 9° from a and 3.7 nearly perpendicular to the ab plane). The plasmon is given for light polarised in the direction in which the crystal conducts best. That polarisation's ε₁ first rises through zero at 4.28 eV, but with an ε₂ of 3.2 that is too damped to count as a plasmon. With such a loss a zero counts only if its width is under a fifth of its energy, and this one's width is 1.74 eV. The lowest zero that is sharp, or has little loss, is the plasmon at 8.44 eV.", "Up to 8 eV, the mean ε₂ of the transitions between bands has a local peak of 4.7 at 5.6 eV. For light polarised in the direction in which the crystal conducts best, the ε₂ of the transitions between bands is already over 1 at 0.3 eV, the lowest energy that is looked at, so no onset is given. A clear window, in which it stays under 1 just above the plasmon, is looked for only where the plasmon lies under 5 eV.", "At 633 nm, by axis, ε is −16 + 10i at 25° from a, −12 + 15i along b and −6.4 + 11i at 51° from c. Depending on the polarisation, the reflectance runs from 59 to 78%, a contrast of 18 points by the unrounded values.", "Between 0.5 and 5 eV, a small sphere of it in water absorbs with its most prominent peak at 3.68 eV, where its cross-section for each volume is 89 μm² per μm³ and ε is −1.9 + 2.9i for the polarisation that absorbs most. The sphere's plasmon needs ε₁ near −3.5 and a small ε₂.", "From 4.94 eV to 5.82 eV, ε₁ is negative for one polarisation and positive for another, and that is the widest of several such stretches. But to count as hyperbolic it has to be larger in size than ε₂ in both, and no such range is 0.05 eV wide. Within that stretch it comes nearest at 5.24 eV, where ε is −0.67 + 4.3i along b and 1.3 + 4.1i at 52° from a."]}, "run_times": {"this_property": ["r²SCAN single point with independent-particle optics (9 atoms, 288 k-points, 140 bands, k·p interpolation between the k-points): 2.1 min on 4 vCPUs (AMD EPYC)."]}}